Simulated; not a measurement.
{"property": "hyperfine couplings of a paramagnetic defect, as ESR and ENDOR would see them", "host": "monoclinic ZrO₂", "formula": "ZrO2", "defect": "In on a site of Zr", "symbol": "In_Zr", "charge": 1, "spin_S": "1", "method": "Every coupling is calculated by DFT, and not measured, in the plane-wave PAW program VASP 6.6.1 (a patched build), with the tensors as in Szász, Hornos, Marsman and Gali (Phys. Rev. B 88, 075202). Each is under its method's name: the screened hybrid HSE06; DD-PBE0, an unscreened hybrid with a share of 1/ε∞ = 0.206 of exact exchange (with ε∞ from r²SCAN in our DFT code); the meta-GGA r²SCAN; or the GGA PBEsol. With less exact exchange a trapped carrier tends to spread further. The cell has 144 sites, on r²SCAN's lattice from our DFT code, with the Γ point alone, a cutoff of 400 eV and the PAW files In_d, O and Zr_sv_GW. The starting structure and the spin came from an earlier search over sites, shapes and spins, in r²SCAN and HSE06 in our DFT code. HSE06 relaxed it at that spin, aiming at forces under 0.05 eV/Å. Each method was then made self-consistent at that one structure and spin, from HSE06's orbitals. The contact term includes VASP's perturbative term for the core's polarisation at O, which VASP finds with a GGA's potential in every method. It leaves out the frozen core's polarisation at In and Zr. No zero-field splitting is given, since this method can't give one for spins on heavier atoms or on separate anions. The calculation is scalar-relativistic, with no spin–orbit coupling, and so has no g shift and no orbital term. It has no vibrations either. Nuclear spins, moments and abundances are from EasySpin's table, after Stone (IAEA INDC(NDS)-0658 and 0650).", "lab_check": "For nuclei other than transition-metal guests' own, the method passed its check against 73 measured couplings of 45 centres: HSE06's median error in a coupling's size was 7%, with 65 within 30%. DD-PBE0's was 7%, r²SCAN's 10% and PBEsol's 19%. HSE06's median error in 16 measured quadrupole couplings' sizes was 8%, and 58 of 71 centres had the point group of their source's model. Signs weren't checked, and many of the measured values were read from abstracts or from others' tables. Another 8 measured centres have no finished calculation.", "known_error": "In tests in HSE06 on a few centres, the largest coupling of the atom with the most spin changed by up to 7% in a cell twice as large (5 centres, in SiC, AlN, Si₃N₄ and HfO₂), by up to 3% with a higher cutoff and finer grids (9 centres), and by under 1% when relaxed further (10). In the first two of those tests, weaker couplings changed by up to 11% and 6%. All of those were at the Γ point. For five more centres in smaller cells of InGaZnO₄, In₂O₃ and ZnO, three of them at a mean-value point, the higher cutoff and finer grids changed none by over 4%. In narrower gaps the spin reaches further, and the errors are larger: for Se⁺ in Si, in PBEsol, 512 sites on a mesh changed the nearest Si's coupling by about 20%, and a weaker one by over a factor of two. Each PAW file was tested on a few small radicals or free ions, against all-electron X2C in PySCF in the same functional, with the coupling's operator by our own code. Each isotope below has VASP's error in a for the worst test with s-like spin, and for the worst with pure p or d spin, whose a comes from polarisation alone, where there was such a test. Those errors are percentages of the all-electron HSE06 value, and a positive one lies on the side away from zero. With p or d spin, much of r²SCAN's and PBEsol's difference from HSE06 in a is this error in the core's treatment, so b and the atoms' spins compare the functionals more fairly. The field gradients weren't tested in that way. Quadrupole couplings of B, Zn, Ga, Ge and In may be somewhat off. Searching 61 defects again, with three times the random moves, found a lower state at 7 of their 183 stable charges (4%).", "definitions": "Couplings are for H = S·A·I, with the state's whole spin S, and include the sign of the isotope's magnetic moment. The isotropic part a is the contact term. The axial part b is half of the dipolar principal value of largest size, so an axial tensor has a + 2b along its axis and a − b across it. At g = 2, 28.0 MHz splits a line by 1 mT. Vzz is the electric field gradient's principal value of largest size, and η is |Vxx − Vyy|/|Vzz|. In the methods other than HSE06, b and Vzz are from the principal values whose axes lie nearest to HSE06's. An atom's spin is the net spin, in electrons, of all the space that is nearer to it than to any other atom, so a vacancy's is shared among its neighbours. The parts by angular momentum are those within its PAW sphere, which misses much of a diffuse orbital and can take in some of a neighbour's. Places are in Å from the defect's middle. They and the axes are in the Cartesian frame of the primitive cell below. A small v is a vacancy.", "notes": ["The search met a lower state, at this charge or another, in which the host had rearranged further or another defect had formed. That state wasn't taken as a start.", "A small a of Zr is rough, and wasn't used in finding the point group. The couplings were calculated with VASP's fine grid doubled. "], "structure_in_HSE06": {"in_words": "One In lies on a 7-fold site of Zr, with 7 O at 2.08 to 2.52 Å.", "atoms_as_element_x_y_z_spin": ["In 0.00 0.00 0.00 0.00", "O -1.87 -0.86 -0.35 0.06", "O 0.64 -1.39 1.45 0.00", "O 1.41 1.30 -1.01 0.03", "O 1.06 -1.47 -1.25 0.00", "O -1.30 1.69 0.61 0.86", "O 1.03 1.23 1.70 0.00", "O -0.88 0.84 -2.21 0.65", "O -0.51 1.54 -4.40 0.30"]}, "spin_on_all_atoms_by_element": {"HSE06": {"In": 0.0, "O": 2.07, "Zr": -0.07}, "DD-PBE0": {"In": 0.0, "O": 2.07, "Zr": -0.07}, "r²SCAN": {"In": 0.0, "O": 2.08, "Zr": -0.08}, "PBEsol": {"In": 0.0, "O": 2.07, "Zr": -0.07}}, "isotopes": {"¹¹⁵In": {"I": "9/2", "γ/2π_MHz/T": 9.386, "Q_barn": 0.77, "natural_abundance_percent": 95.71, "tests_on_radicals": {"with s-like spin": {"all_electron_a_in_HSE06_MHz": 3007, "VASP's_error_percent": {"HSE06": -3, "r²SCAN": 0, "PBEsol": 1}}, "with pure p spin": {"all_electron_a_in_HSE06_MHz": -489, "VASP's_error_percent": {"HSE06": -3, "r²SCAN": 2, "PBEsol": -2}}, "VASP's_error_in_b_in_HSE06_percent": 0}}, "¹⁷O": {"I": "5/2", "γ/2π_MHz/T": -5.774, "Q_barn": -0.0256, "natural_abundance_percent": 0.038, "tests_on_radicals": {"with s-like spin": {"all_electron_a_in_HSE06_MHz": -275, "VASP's_error_percent": {"HSE06": 3, "r²SCAN": 15, "PBEsol": 6}}, "with pure p spin": {"all_electron_a_in_HSE06_MHz": -58.8, "VASP's_error_percent": {"HSE06": 5, "r²SCAN": 69, "PBEsol": 19}}, "VASP's_error_in_b_in_HSE06_percent": 2}}, "⁹¹Zr": {"I": "5/2", "γ/2π_MHz/T": -3.975, "Q_barn": -0.176, "natural_abundance_percent": 11.22, "tests_on_radicals": {"with pure d spin": {"all_electron_a_in_HSE06_MHz": 241, "VASP's_error_percent": {"HSE06": 16, "r²SCAN": 58}}, "with s-like spin": {"all_electron_a_in_HSE06_MHz": -255, "VASP's_error_percent": {"HSE06": -12, "r²SCAN": -9, "PBEsol": -10}}, "VASP's_error_in_b_in_HSE06_percent": 0}}}, "about_the_shells": "No symmetry was imposed on the runs. The approximate point group has those of the crystal's operations that keep the nearby atoms within 0.07 Å (0.2 Å in a flexible network, if its bonds match), and the main spins and their couplings within 15%, in HSE06 or on a mesh if one was run. Spins and tensors are averaged over it, since the supercell and its k-point often have less symmetry than the defect. Where they split like nuclei by more than that, the group found is too low. A shell is the nuclei of one element that lie about as far from the defect's middle and whose principal values match within about 5% of the largest, by symmetry or by chance. Its values are their mean, and its place, neighbours and axis are those of one of them. Only the defect's own atoms, those with the most spin and the most strongly coupled are given, and none that lies nearly as close to the defect's image in the next cell. The values are for one frozen structure, whose spin can be gathered on fewer atoms than ESR finds. A real centre that hops or tunnels between like distortions shows their average, and one on another of the host's sites may differ.", "approximate_point_group": "C1", "shells": [{"nucleus": "¹¹⁵In", "count": 1, "role": "the defect's own", "place_Å": "0.00 0.00 0.00", "from_the_nearest_atom_with_the_most_spin_Å": 2.21, "neighbours": "6 O at 2.08 to 2.34 Å", "spin_on_each_atom": {"HSE06": -0.003, "DD-PBE0": -0.003, "r²SCAN": -0.004, "PBEsol": -0.001}, "spin_in_its_sphere_in_HSE06": {"s": -0.008, "p": -0.008, "d": 0.006}, "isotropic_a_MHz": {"HSE06": -102, "DD-PBE0": -99.9, "r²SCAN": -103, "PBEsol": -78.0}, "axial_b_MHz": {"HSE06": 1.54, "DD-PBE0": 1.5, "r²SCAN": 1.44, "PBEsol": 1.42}, "principal_values_in_HSE06_MHz": [-105, -103, -99.2], "axis_of_b_in_HSE06": "0.12 -0.16 0.98", "quadrupole_coupling_eQVzz/h_MHz": {"HSE06": 131, "DD-PBE0": 130, "r²SCAN": 126, "PBEsol": 128}, "η_in_HSE06": 0.87}, {"nucleus": "¹⁷O", "count": 1, "role": "the one with the most spin in HSE06", "place_Å": "-1.30 1.69 0.61", "neighbours": "2 Zr at 2.17 to 2.32 Å and 1 In at 2.21 Å", "spin_on_each_atom": {"HSE06": 0.865, "DD-PBE0": 0.838, "r²SCAN": 0.747, "PBEsol": 0.549}, "spin_in_its_sphere_in_HSE06": {"s": 0.012, "p": 0.688}, "isotropic_a_MHz": {"HSE06": -23.3, "DD-PBE0": -21.3, "r²SCAN": -43.7, "PBEsol": -10.4}, "core's_part_of_a_in_HSE06_MHz": 54.3, "axial_b_MHz": {"HSE06": -62.3, "DD-PBE0": -60.6, "r²SCAN": -53.9, "PBEsol": -35.8}, "principal_values_in_HSE06_MHz": [-148, 40.6, 37.3], "axis_of_b_in_HSE06": "0.50 0.77 -0.39", "quadrupole_coupling_eQVzz/h_MHz": {"HSE06": -14.3, "DD-PBE0": -13.8, "r²SCAN": -11.9, "PBEsol": -6.91}, "η_in_HSE06": 0.19}, {"nucleus": "¹⁷O", "count": 1, "place_Å": "-0.88 0.84 -2.21", "from_the_nearest_atom_with_the_most_spin_Å": 2.98, "neighbours": "2 Zr at 2.08 to 2.13 Å and 1 O at 2.32 Å", "spin_on_each_atom": {"HSE06": 0.649, "DD-PBE0": 0.63, "r²SCAN": 0.596, "PBEsol": 0.538}, "spin_in_its_sphere_in_HSE06": {"s": 0.011, "p": 0.541}, "isotropic_a_MHz": {"HSE06": -23.8, "DD-PBE0": -21.5, "r²SCAN": -39.7, "PBEsol": -12.9}, "core's_part_of_a_in_HSE06_MHz": 43.2, "axial_b_MHz": {"HSE06": -50.0, "DD-PBE0": -48.6, "r²SCAN": -45.7, "PBEsol": -37.4}, "principal_values_in_HSE06_MHz": [-124, 27.0, 25.5], "axis_of_b_in_HSE06": "0.04 -0.06 1.00", "quadrupole_coupling_eQVzz/h_MHz": {"HSE06": -11.8, "DD-PBE0": -11.4, "r²SCAN": -10.5, "PBEsol": -8.39}, "η_in_HSE06": 0.27}, {"nucleus": "¹⁷O", "count": 1, "place_Å": "-0.51 1.54 -4.40", "from_the_nearest_atom_with_the_most_spin_Å": 5.07, "neighbours": "3 Zr at 2.10 to 2.17 Å and 1 O at 2.32 Å", "spin_on_each_atom": {"HSE06": 0.297, "DD-PBE0": 0.305, "r²SCAN": 0.305, "PBEsol": 0.3}, "spin_in_its_sphere_in_HSE06": {"s": 0.008, "p": 0.256}, "isotropic_a_MHz": {"HSE06": -24.2, "DD-PBE0": -22.5, "r²SCAN": -29.9, "PBEsol": -15.4}, "core's_part_of_a_in_HSE06_MHz": 20.8, "axial_b_MHz": {"HSE06": -24.2, "DD-PBE0": -24.7, "r²SCAN": -24.5, "PBEsol": -22.9}, "principal_values_in_HSE06_MHz": [-72.6, 0.31, -0.18], "axis_of_b_in_HSE06": "-0.30 -0.48 0.83", "quadrupole_coupling_eQVzz/h_MHz": {"HSE06": -4.59, "DD-PBE0": -4.74, "r²SCAN": -4.73, "PBEsol": -4.48}, "η_in_HSE06": 0.26}, {"nucleus": "¹⁷O", "count": 1, "place_Å": "-1.78 4.17 -0.32", "from_the_nearest_atom_with_the_most_spin_Å": 2.7, "neighbours": "3 Zr at 2.05 to 2.18 Å", "spin_on_each_atom": {"HSE06": 0.07, "DD-PBE0": 0.08, "r²SCAN": 0.098, "PBEsol": 0.109}, "spin_in_its_sphere_in_HSE06": {"s": 0.002, "p": 0.063}, "isotropic_a_MHz": {"HSE06": -5.95, "DD-PBE0": -5.76, "r²SCAN": -8.37, "PBEsol": -3.66}, "core's_part_of_a_in_HSE06_MHz": 5.13, "axial_b_MHz": {"HSE06": -6.09, "DD-PBE0": -6.8, "r²SCAN": -8.15, "PBEsol": -8.44}, "principal_values_in_HSE06_MHz": [-18.1, 0.26, 0.02], "axis_of_b_in_HSE06": "-0.43 0.90 -0.03", "quadrupole_coupling_eQVzz/h_MHz": {"HSE06": -1.48, "DD-PBE0": -1.61, "r²SCAN": -1.87, "PBEsol": -1.83}, "η_in_HSE06": 0.53}, {"nucleus": "¹⁷O", "count": 1, "place_Å": "-1.87 -0.86 -0.35", "from_the_nearest_atom_with_the_most_spin_Å": 2.78, "neighbours": "1 In at 2.08 Å and 2 Zr at 2.08 to 2.12 Å", "spin_on_each_atom": {"HSE06": 0.064, "DD-PBE0": 0.07, "r²SCAN": 0.091, "PBEsol": 0.11}, "spin_in_its_sphere_in_HSE06": {"s": 0.002, "p": 0.058}, "isotropic_a_MHz": {"HSE06": -6.0, "DD-PBE0": -5.76, "r²SCAN": -7.9, "PBEsol": -3.43}, "core's_part_of_a_in_HSE06_MHz": 4.74, "axial_b_MHz": {"HSE06": 2.94, "DD-PBE0": 3.18, "r²SCAN": 3.97, "PBEsol": 4.4}, "principal_values_in_HSE06_MHz": [-11.7, -6.17, -0.12], "quadrupole_coupling_eQVzz/h_MHz": {"HSE06": -2.8, "DD-PBE0": -2.74, "r²SCAN": -2.33, "PBEsol": -1.84}, "η_in_HSE06": 0.5}, {"nucleus": "¹⁷O", "count": 1, "place_Å": "-1.70 0.84 3.29", "from_the_nearest_atom_with_the_most_spin_Å": 2.84, "neighbours": "3 Zr at 2.04 to 2.22 Å", "spin_on_each_atom": {"HSE06": 0.032, "DD-PBE0": 0.036, "r²SCAN": 0.047, "PBEsol": 0.057}, "spin_in_its_sphere_in_HSE06": {"s": 0.001, "p": 0.03}, "isotropic_a_MHz": {"HSE06": -2.87, "DD-PBE0": -2.74, "r²SCAN": -4.0, "PBEsol": -1.9}, "core's_part_of_a_in_HSE06_MHz": 2.4, "axial_b_MHz": {"HSE06": -2.92, "DD-PBE0": -3.19, "r²SCAN": -3.99, "PBEsol": -4.35}, "principal_values_in_HSE06_MHz": [-8.71, 0.14, -0.04], "axis_of_b_in_HSE06": "-0.20 0.08 0.98", "quadrupole_coupling_eQVzz/h_MHz": {"HSE06": -1.22, "DD-PBE0": -1.25, "r²SCAN": -1.32, "PBEsol": -1.18}, "η_in_HSE06": 0.86}, {"nucleus": "⁹¹Zr", "count": 1, "place_Å": "0.42 2.41 -2.64", "from_the_nearest_atom_with_the_most_spin_Å": 3.75, "neighbours": "7 O at 2.08 to 2.21 Å", "spin_on_each_atom": {"HSE06": -0.02, "DD-PBE0": -0.019, "r²SCAN": -0.019, "PBEsol": -0.015}, "spin_in_its_sphere_in_HSE06": {"s": -0.003, "p": -0.001, "d": -0.015}, "isotropic_a_MHz": {"HSE06": 6.55, "DD-PBE0": 6.33, "r²SCAN": 6.16, "PBEsol": 5.31}, "axial_b_MHz": {"HSE06": -0.28, "DD-PBE0": -0.27, "r²SCAN": -0.28, "PBEsol": -0.21}, "principal_values_in_HSE06_MHz": [7.07, 6.61, 5.99], "quadrupole_coupling_eQVzz/h_MHz": {"HSE06": -34.8, "DD-PBE0": -34.6, "r²SCAN": -34.1, "PBEsol": -33.3}, "η_in_HSE06": 0.56}], "agreement_between_methods": {"about": "Each is against HSE06. The overlap is 1 − Σ|s − s′|/Σ(|s| + |s′|) over all atoms, and is 1 where their spins are the same. The counts and the mean are over the shells above that have a principal value of 5 MHz or more in HSE06, and the mean is of the changes' sizes, in the principal value whose axis lies nearest to that of HSE06's largest. DD-PBE0 has nearly HSE06's share of exact exchange in this host, so their agreement is little test.", "DD-PBE0": {"overlap_of_the_atoms'_spins": 0.98, "shells_with_the_same_sign_of_a": "8 of 8", "same_strongest_shell": true, "mean_change_in_the_largest_principal_value_percent": 3}, "r²SCAN": {"overlap_of_the_atoms'_spins": 0.92, "shells_with_the_same_sign_of_a": "8 of 8", "same_strongest_shell": true, "mean_change_in_the_largest_principal_value_percent": 16}, "PBEsol": {"overlap_of_the_atoms'_spins": 0.79, "shells_with_the_same_sign_of_a": "8 of 8", "same_strongest_shell": false, "mean_change_in_the_largest_principal_value_percent": 30}}, "host_crystal": {"space_group": "P2_1/c", "primitive_cell_Å": ["5.1534 0.0000 -0.0098", "0.0000 5.2249 0.0000", "-0.8617 0.0000 5.2606"], "supercell_matrix": [[-1, -2, -1], [1, -2, 1], [-2, 1, 1]], "nearest_image_Å": 12.5}, "run_times": ["a rough start in PBEsol or PBEsol+U, an HSE06 relaxation, and the couplings in HSE06 and then in the three other methods, in VASP (144 atoms): 10,065 s on 16 vCPUs (Intel Xeon)."]}